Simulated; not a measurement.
{"formula": "Ca3In", "space_group": "P6_3/mmc", "property": "magnetic ground state among collinear orders", "method": {"name": "r²SCAN", "program": "dft", "known_error": "On metals with no moment on V to Ni or in an f shell in our tests, it told rightly whether a magnet has a net moment or is an antiferromagnet in 4 of 7, gave moments to 7 of 18 that have no magnetic order, and made weak magnets' moments several times too large. Its competing phases and elements may have used any of our builds. Put on one zero, their energies agreed within 0.13 meV per atom in nine of ten, but about one magnetic run in fifty ended in another state."}, "notes": ["The moments are spins alone, and a site's is that within a sphere whose radius is about 0.4 of its atom's shortest bond.", "A label such as Ca1 counts that element's sites, in the structure's order."], "caution": "Some of these results are doubtful; see the notes after them.", "structure": {"cell": {"a": 5.583, "c": 10.104}, "sites": [["Ca", "2b", 0, 0, 0.25], ["Ca", "4f", "1/3", "2/3", 0.574], ["In", "2c", "1/3", "2/3", 0.25]], "relaxed_in": "r²SCAN", "starting_structure": "a calculated one from the Alexandria database"}, "values": {"magnetic_order": "ferromagnetic", "kind_of_order_is_decided_in_this_method": false, "net_moment_μB_per_formula_unit": 0.85, "magnetisation_T": 0.072, "site_moments_μB": {"Ca1": 0.08, "Ca2": 0.09}, "spin_polarisation_at_fermi_level_percent": -23, "list_of_orders": [{"order": "parallel spins", "energy_meV_per_magnetic_atom": 0}, {"order": "no moments", "energy_meV_per_magnetic_atom": 12.3}]}, "ground_state": {"method": "r²SCAN", "program": "dft", "energy_above_hull_meV_per_atom": 29}, "notes_on_the_results": {"notes": ["By their coarse meshes of k-points, the list's energies can be several meV off.", "The polarisation is averaged over about 0.1 eV, and is negative since it favours the minority spin.", "The magnetic order is undecided, since a rougher run with opposed spins, which are slight within the atomic spheres, ended near or below parallel spins and wasn't followed up. The values are for the lowest of the other states. DFT often gives a metal weak moments that the real one lacks, so this one's may not be real.", "No state is clearly lower than this one, of those found from eight collinear starts. The list's distances and energies, per Ca, are from rougher runs with fewer k-points, on the structure relaxed from parallel spins. With the two compared states relaxed and with the full k-points, the best other state lies 15.1 meV per Ca higher. One rougher run, whose opposed spins are slight within the atomic spheres, ended 0.8 meV per Ca above parallel spins, and isn't counted among the other states. So parallel spins may lead by less or not at all.", "It isn't a half-metal: the minority spin has a gap of 0.50 eV, but the Fermi level lies 0.16 eV above it."]}}